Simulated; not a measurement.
{"formula": "La3CAs", "space_group": "Cmcm", "property": "a calculation that gave no result", "of": {"calculation": "magnetocrystalline anisotropy", "settings": {"functional": "r2SCAN", "self-consistent": false}}, "method": {"name": "magnetocrystalline anisotropy, for the crystal as relaxed in r²SCAN+rVV10", "program": "dft"}, "notes": ["The remaining notes are on the crystal's structure and ground state.", "r²SCAN+rVV10 can give a metal moments that are too large, or that the real one lacks, and can choose the wrong order."], "caution": "The crystal's structure or ground state is in some doubt; see the notes after the results.", "structure": {"cell": {"a": 4.056, "b": 12.076, "c": 10.364}, "sites": [["La", "4c", 0, 0.0568, 0.25], ["La", "8f", 0, 0.3628, 0.0478], ["C", "4a", 0, 0, 0], ["As", "4c", 0, 0.755, 0.25]], "relaxed_in": "r²SCAN+rVV10", "starting_structure": "a calculated one from the Alexandria database"}, "ground_state": {"method": "r²SCAN+rVV10", "program": "dft", "energy_above_hull_meV_per_atom": 55, "magnetic_order": "ferromagnetic", "kind_of_order_is_decided_in_this_method": false}, "notes_on_the_results": {"notes": ["The anisotropy is not settled, since the spins' response to spin–orbit coupling could not be solved.", "The remaining notes are on the crystal's structure and ground state.", "The magnetic order is undecided, since a rougher run with opposed spins, which are slight within the atomic spheres, ended near or below parallel spins and wasn't followed up."]}, "run_times": {"this_calculation": ["r²SCAN single point with force-theorem magnetic anisotropy, stopped by an error (10 atoms, 162 k-points, spin-polarised): 45 s on 16 vCPUs (AMD EPYC)."]}}